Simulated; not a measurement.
{"film": "Ni", "face": "Ni(111)", "precursor": "NiCl2", "co_reactants": ["N2H4"], "about": "A calculated cycle of thermal atomic layer deposition (ALD), in growth on one face of the film itself, so it says nothing of nucleation on another material. Its values are calculated, and use a measurement only where they say so. The precursor and the process may never have been tried, and volatility wasn't calculated. * marks an adsorbed species, (g) a gas and (s) a solid. Formulas show which atoms are joined, and no multiple bonds.", "caveat": "In rev-vdW-DF2's tests of this slab with Cl, CO and an adatom, a finer k-mesh than the energies' moved an energy of adsorption by up to 0.01 eV (0.8%), a wider cell (where the site was the same) by 0.007 eV (0.4%), and more held layers by 0.01 eV (0.6%), where the percentages are of those energies' mean size. r²SCAN+rVV10 makes the clean slab a stronger magnet than rev-vdW-DF2 does (0.81 μB an atom against 0.65), and can stand apart on it: counted from CH₄ and H₂, it puts a C atom 0.48 eV higher, against at most 0.13 on the pure metals without spin.", "series": ["Thermal ALD on Ni(111) with N2H4, in which the metal's precursor changes", "Thermal ALD on Ni(111) from NiCl2, in which the co-reactant changes", "Thermal ALD from NiCl2 and N2H4, in which the film or its face changes"], "conditions": "NiCl2 at 10 Pa for 2 s, then N2H4 at 100 Pa for 10 s, each followed by 5 s in vacuum. Single NiCl2 units are in equilibrium with larger molecules, which are taken to land as such units with no barrier.", "method": {"slab": "The slab was cut from the crystal at rev-vdW-DF2's lattice (a = 3.497 Å), and is 6.1 Å thick, with its lowest 50% of atoms held. It's a magnet in rev-vdW-DF2, with up to 0.7 μB on an atom, and the learned potentials that proposed its structures take no spin.", "dft": "Plane-wave PAW DFT in our DFT code. Each adsorbed fragment and each step was calculated alone on a slab about 11 to 14 Å wide. Learned potentials proposed poses and paths, and rev-vdW-DF2 gave the structures and the adsorbates' harmonic vibrations. r²SCAN+rVV10, optB88-vdW and RPBE are single points on those. optB88-vdW is close kin to rev-vdW-DF2, so their agreement shows little. RPBE has no dispersion, and can leave a molecule unbound on those structures, which acts as a false barrier to its landing, so its kinetics means little for bulky precursors.", "network": "The steps were listed by rule: the loss of each ligand, the scissions of small fragments, chosen transfers of H and of ligands, and the ways to volatile products. A step outside that list may be faster. A metal complex or silane that any of our cycles doses is taken only in the pose in which it lands, even where a step makes it on the face. Some have a form that is lower by 0.2 to about 2 eV, so such a step can be far too slow.", "rates": "Harmonic transition-state theory, on the adsorbates' own modes less a saddle's lowest, with those under 50 cm⁻¹ raised to that, and ideal gases with their full entropy. There's no tunnelling, and equivalent paths count once. Diffusion and a molecule's landing in its adsorbed state are assumed to have no barrier. An atom joins or leaves a solid, with no barrier, as a bare adatom. On a flat face a lone one usually lies well above the solid, so the last ligand may leave more easily at a real step or island. A metal atom can also do so with one of the face's O, as at a kink, and in a further run with one halogen. Either can give etching, which may or may not be real. Where DFT's layers of a compound film's own elements, or of Al or Zn, gather into islands, atoms also pass straight between those and the solids, which can speed etching as well as growth, though a step's values are a lone adatom's. Other atoms first have to leave theirs.", "simulation": "Our own mean-field rate equations, with 15 sites a nm² and nothing fitted to measurements, ran from the clean face for up to 100 cycles. Residues can go on building up for thousands, so even a growth that isn't marked as still changing may later fall, or stop. By-products never return, one with a metal, Si or B but no C or H leaves no faster than its vapour pressure in that functional allows (where it isn't also a reactant, and the calculated solids and 100 Pa of O2 can make it up; RPBE's is often many powers of ten above the others', and can give false etching), and the face keeps its structure. In a cycle, residues stay on top and block the face, and a solid that their chemical potentials favour is only noted. The precursor was also run by itself, on the steps that all its cycles on this face share, and once more with its metal's carbides, nitrides, oxides and phosphides free to grow and one atomic layer of the film within reach. Any carbon of its own can also become graphite, with no barrier, in a third such run, and in no other. In those three its own O, and its N except on a nitride, are crowded as its other fragments are. No other solid has a surface of its own, so the model can miss the growth of an oxide that ends a real window. The cycles ended sooner only where they repeated exactly, or were very slow to integrate. Any others are marked as still changing if their deposit varied by over 5% plus 0.005 atoms a nm² in the last 30, unless they swing. A swing's mean can depend on the time steps. Bare foreign adatoms that are under 1e-20 a site name no solid, unless the face also holds islands of them, or bare carbon chains.", "crowding": "A fragment's binding weakens as in DFT's layers of it, or of one with the same two or more atoms other than H, and steeply beyond the densest, which a small cell can make too sharp for a large ligand. Any other, and NH3, is raised by the layer's spreading pressure times its van der Waals footprint, and if it's volatile by at most its binding. Any attraction in DFT's layers is left out, unless single atoms gather into islands. A gas with a calculated vapour pressure counts as volatile above 1e-4 Pa, a sharp switch that can itself start or stop the growth. Only this cycle's own layers lend their curves, so another cycle on this face may crowd the same fragment differently. A molecule that may lie on top of the layer takes almost no room, so one that evaporates slowly can pile up past a layer. A metal complex's saddle is raised as its reactants are, and any other by the mean of its two sides. There are no hydrogen bonds between unlike species, so NH3 and H2O are hindered too much. In 5678 of our rev-vdW-DF2 calculations of a fragment or a saddle in a layer of another, made after this rule was chosen, the mean rise was 0.52 eV, and 0.80 eV by this rule, whose mean error was 0.50 eV (77% of the rises' mean size). 40% of those layers were of O, CO, Cl or F, and 75% on pure metals. A full layer can jam, since a step's products need their whole size in it, which can give a false lack of growth. Growth can be very sensitive to those sizes: making one residue 7% smaller cut one cycle's a hundredfold, and giving fragments that differ only in H their own sizes, in place of one, moved some onsets by over 200 K, in several functionals alike. The model also assumes that H crowds only H, that bare metal atoms crowd only each other, that a co-reactant's own O, N, halogen, Si, B, Al or Zn species crowd only each other (but for O beside a halide or oxide precursor), and that all the rest crowd each other. In DFT's layers those groups do crowd each other. The assumption stands in for a real layer's defects and for reactions on top of it, so the groups' amounts can add up to more than a real face holds. One further run has a single group."}, "checks_against_measurements": ["This model missed our pass mark against published processes (70% of each outcome right, and temperatures within 50 K, better than guessing their median and 75% in order). So did an earlier version, whose cases guided its changes. It ran at its own doses, on flat faces, and is fitted to no case, but wasn't built blind to any. Growth counted, self-limited or not, at any temperature that the paper tried, unless one foreign solid stayed favoured. The figures are rev-vdW-DF2's. Its new cases are too few for a pass. Of 6 processes that grew the metal, it grew it in 3, but all of those are just old cases with one more dose. In 6 that grew an oxide or a nitride, it grew no metal, but nothing else either. For 7 precursors, its temperatures of decomposition were a mean 219 K from the published ones (42% of the absolute temperature; +162 K with its sign), or 120 K (23%; +40 K) if their carbon can become graphite, against 85 K for guessing their median. Many of the published ones are only upper bounds, and one is disputed. On the old cases, which are no test of the changes, it grew the metal in 19 of the 24 that did (RPBE in 4, and rev-vdW-DF2 in 2 if every adsorbate crowds every other), and wrongly in 3 of the 11 that didn't. It was off by 78 K (16%; +58 K) in 18 lowest reported temperatures of growth, against 47 K for guessing, and by 267 K (50%; +255 K) in 8 of decomposition, or 126 K (24%; +37 K) with graphite, against 86 K. Temperatures outside 50 to 650 °C count as those ends, and without graphite 9 of the 15 precursors didn't decompose below 650 °C. Most of the processes that grew the metal burn the ligands of Ru, Rh or Ir, and none confirms the model's growth from a chloride, or of a silicide or an aluminide.", "The model also missed our pass mark on published processes for Co, Cu, Ni, Pt, W and four nitrides, with no silicide or aluminide among them. They were listed beforehand, but the model was then changed after runs on closely related cycles, and a few weren't calculated. In rev-vdW-DF2 it grew the metal in 13 of 15 that did (7 if every adsorbate crowds every other, and 4 in RPBE), though two of those were only a Cu precursor's own decomposition. The count stayed at 13 until more of nitrogen's steps were added, which made it 14, but that came after these results had been seen, so the gain is no test. It grew the metal in just 2 of 12 more that had been set aside as poorer tests. It grew a conducting nitride in 2 of 10 that did, and only from 450 °C. Of 28 that gave an oxide, another nitride or nothing, it wrongly grew the conductor in 11 (4 with that crowding), and nothing in 14. With O₂ or O₃ as the only co-reactant, all 12 processes of Co, Cu, Ni and W really gave oxides, but it gave the metal in 7. It was off by a mean 122 K (23% of the absolute temperature; +89 K with its sign) in 11 lowest reported temperatures of growth, most of all on the nitrides, against 79 K for guessing their median. In 11 temperatures of decomposition, many only bounds and none on Cu or Ni, it was off by 264 K (51%; +264 K), or 135 K (26%; +84 K) with graphite, against 66 K. Those figures count as 650 °C the 2 that didn't grow below that, and the 7 that didn't decompose (1 with graphite).", "Against the tabulated enthalpies of 26 whole reactions of 12 precursors (halides, carbonyls and RuO₄), for each molecule of precursor, the mean absolute error was 1.57 eV (47% of the mean size) in rev-vdW-DF2, 1.59 (47%) in r²SCAN+rVV10, 1.94 (57%) in optB88-vdW and 1.76 (52%) in RPBE. Every one was too far uphill in every method, so the methods' spread doesn't show this error. VASP repeated three of them in all but RPBE, and was a further 0.05 to 0.36 eV uphill (2% to 13% of the error). In rev-vdW-DF2, 93 differences between them of over 0.3 eV (5.1 on average) were 15% off, and 95% had the right sign. So rev-vdW-DF2 missed our pass mark (0.5 eV and 15%). For 3 that burn two precursors' ligands, the mean absolute error was 5.53 eV (8.9% of the mean size) in rev-vdW-DF2, 4.46 (7.1%) in r²SCAN+rVV10, 5.67 (9.1%) in optB88-vdW and 4.88 (7.8%) in RPBE. So rev-vdW-DF2 missed our pass mark (the same).", "Against 15 barriers of small molecules on Ru, Rh, Ir and NiAl, derived from measurements (three are those of functionals that match molecular beams, one of them RPBE), the mean absolute error was 0.41 eV (46% of the mean size) in rev-vdW-DF2, 0.50 (55%) in r²SCAN+rVV10, 0.35 (39%) in optB88-vdW and 0.16 (18%) in RPBE. On average rev-vdW-DF2 put the 7 from the gas 0.56 eV (77%) too low, the 5 splittings on the surface 0.29 eV (31%) too low and the 3 recombinations 0.28 eV (22%) too high. In rev-vdW-DF2, 29 differences between them of over 0.2 eV (0.87 on average) were 58% off, and 86% had the right sign. So rev-vdW-DF2 missed our pass mark (0.2 eV and 25%, with differences under 50% off and 85% right in sign). RPBE met it. Trends between faces are barely tested. No measured case had a halogen, a precursor or a large ligand, or was on Mo or a silicide.", "Against 9 binding energies of H, O and small molecules on Ru, Rh and Ir, derived from measurements, the mean absolute error was 0.33 eV (29% of the mean size) in rev-vdW-DF2, 0.49 (43%) in r²SCAN+rVV10, 0.33 (29%) in optB88-vdW and 0.29 (25%) in RPBE. In rev-vdW-DF2, all of them were too strong. RPBE's error is mostly that of NH₃ and two alkanes, which it binds too weakly or not at all. In rev-vdW-DF2, 7 differences between them of over 0.2 eV (0.61 on average) were 25% off, and 100% had the right sign. So rev-vdW-DF2 missed our pass mark (0.2 eV and 25%, with differences under 50% off and 85% right in sign). Trends between faces are barely tested. No measured case had a halogen, a precursor or a large ligand, or was on Mo or a compound."], "this_network": {"fragments": 18, "steps": {"with a saddle": 22, "with an estimated top": 3, "dropped, since a fragment of theirs falls apart by itself": 1, "left out for want of a value": 1}, "layers": 6, "left_out": ["NH3* + Cl* → NH2* + HCl*"]}, "how_steps_are_given": "Each functional's list is the reaction energy and the barrier (electronic, in eV), and log10 of the rate constant per second at 200, 300 and 400 °C. All are for the bare face, and count from reactants that lie apart, so crowding changes them. A rate is the constant times each reactant's coverage, and a landing's is for one site at its dose's pressure. The bonds and the prefactor are rev-vdW-DF2's, and the prefactor goes with the electronic barrier at 300 °C. The lists of fastest steps rank only scissions, chosen transfers and desorption, and not additions or most other reverse steps, which may be faster.", "cycle": {"simulation": "rev-vdW-DF2's at 325 °C", "outcome": "self-limited growth", "its last cycle's balance for each Ni atom, to two figures, without traces but with side reactions, which an endless supply of gas can make huge": "0.96 NiCl2(g) + 600 N2H4(g) → Ni(s) + 0.079 Cl2(g) + 0.68 NHNH(g) + 1200 H2(g) + 600 N2(g) + 1.8 HCl(g)", "route": "One closed route along that cycle's net flows, for one unit of Ni. Others run beside it, so its net reaction needn't be the balance.", "net": {"reaction": "NiCl2(g) + 1/2 N2H4(g) → Ni(s) + 1/2 N2(g) + 2 HCl(g)", "electronic energy, and free energy at 200, 300 and 400 °C with each gas at 1 bar, in eV": {"rev-vdW-DF2": [-1.53, -2.23, -2.33, -2.43], "r²SCAN+rVV10": [-1.11, -1.8, -1.9, -2.0], "optB88-vdW": [-1.44, -2.13, -2.23, -2.33], "RPBE": [-1.16, -1.86, -1.96, -2.06]}, "agreement": "The functionals agree on the sign at 300 °C, where they differ by up to 0.43 eV, or 20% of its mean size.", "by_other_methods": {"about": "Enthalpy at 298 K, partly from measurement. The gases and the solid's free atoms are in each method, in Gaussians, with rev-vdW-DF2's vibrations. The atoms condense by their elements' measured enthalpies of sublimation (CRC Handbook, 2000), and a compound forms from its elements in rev-vdW-DF2. It has no spin–orbit coupling, whose lowering of a heavy atom would put deposition further downhill. No rate or simulation uses it. Against the tabulated enthalpies of 12 reductions of gaseous halides and oxides by H₂, the mean absolute error was 0.46 eV (20% of the mean size) in ωB97M-V, 0.55 (23%) in ωB97M(2) and 0.35 (15%) in CCSD(T). So ωB97M-V missed our pass mark (0.5 eV and 15%). On the 26 reactions by which the slabs' methods were checked, the mean absolute error was 0.72 eV (21% of the mean size) in ωB97M-V, 0.85 (25%) in ωB97M(2) and 0.32 (9.4%) in CCSD(T). On the 3 that burn ligands, the mean absolute error was 1.68 eV (2.7% of the mean size) in ωB97M-V, 1.68 (2.7%) in ωB97M(2) and 0.32 (2.1%) in CCSD(T) (on the 1 that gave a value). No scored case had Rh or Ir. The double hybrid ωB97M(2) can break down on Ni and Co complexes: it gives 4.0 eV for Ni(CO)4 → Ni + 4 CO, over twice CCSD(T)'s 1.9. No scored case had Co.", "enthalpy_at_25_°C_eV": {"CCSD(T)": -1.68, "ωB97M-V": -1.63, "ωB97M(2)": -1.51}}}, "doses": [{"dose": "NiCl2", "sum": "NiCl2(g) → Ni(s) + 2 Cl*", "steps": [{"step": "NiCl2(g) → NiCl2*", "rev-vdW-DF2": [-3.18, 0.0], "r²SCAN+rVV10": [0.0], "optB88-vdW": [-3.14, 0.0, 3.5], "RPBE": [-1.83, 0.0, 3.9]}, {"step": "NiCl2* → NiCl* + Cl*", "rev-vdW-DF2": [0.14, 0.32, 9.3, 9.8, 10.3], "r²SCAN+rVV10": [0.07, 0.27, 9.8, 10.3, 10.6], "optB88-vdW": [0.14, 0.32, 9.3, 9.9, 10.3], "RPBE": [0.12, 0.31, 9.4, 10.0, 10.4], "bonds_at_the_saddle": "Ni–Cl 2.81 Å", "log10_prefactor": 12.7}, {"step": "NiCl* → Ni* + Cl*", "rev-vdW-DF2": [0.01, 0.23, 9.9, 10.4, 10.7], "r²SCAN+rVV10": [-0.02, 0.14, 10.9, 11.2, 11.4], "optB88-vdW": [0.05, 0.28, 9.5, 10.0, 10.4], "RPBE": [0.12, 0.37, 8.5, 9.1, 9.6], "bonds_at_the_saddle": "Ni–Cl 2.77 Å", "log10_prefactor": 12.4}, {"step": "Ni* → Ni(s)", "reaction_energy_eV": {"rev-vdW-DF2": -1.17, "r²SCAN+rVV10": -1.26, "optB88-vdW": -1.11, "RPBE": -1.05}}]}, {"dose": "N2H4", "sum": "1/2 N2H4(g) + 2 Cl* → 1/2 N2(g) + 2 HCl(g)", "steps": [{"step": "N2H4(g) → N2H4*", "times": "1/2", "rev-vdW-DF2": [-1.29, 0.0, 5.2, 5.1, 5.1], "r²SCAN+rVV10": [-1.46, 0.0, 5.2, 5.1, 5.1], "optB88-vdW": [-1.28, 0.0, 5.2, 5.1, 5.1], "RPBE": [-0.39, 0.0, 4.5, 4.0, 3.7]}, {"step": "N2H4* → NH2NH* + H*", "times": "1/2", "rev-vdW-DF2": [-0.51, 0.92, 6.0, 7.3, 8.2], "r²SCAN+rVV10": [-0.64, 1.0, 5.1, 6.6, 7.6], "optB88-vdW": [-0.47, 0.96, 5.5, 6.9, 7.9], "RPBE": [-0.36, 0.99, 5.2, 6.6, 7.7], "bonds_at_the_saddle": "N–H 1.57 Å", "log10_prefactor": 15.4}, {"step": "NH2NH* → NH2N* + H*", "times": "1/2", "rev-vdW-DF2": [-0.19, 1.15, 3.9, 5.8, 7.1], "r²SCAN+rVV10": [0.06, 1.34, 1.9, 4.1, 5.6], "optB88-vdW": [-0.15, 1.21, 3.3, 5.3, 6.7], "RPBE": [-0.2, 1.07, 4.8, 6.5, 7.7], "bonds_at_the_saddle": "N–H 1.25 Å", "log10_prefactor": 15.9}, {"step": "NH2N* → NHN* + H*", "times": "1/2", "rev-vdW-DF2": [0.18, 1.19, 1.9, 3.7, 5.1], "r²SCAN+rVV10": [0.25, 1.11, 2.7, 4.5, 5.7], "optB88-vdW": [0.19, 1.25, 1.2, 4.6], "RPBE": [0.21, 1.33, 0.4, 2.5, 4.0], "bonds_at_the_saddle": "N–H 1.43 Å", "log10_prefactor": 14.2}, {"step": "NHN* → N2* + H*", "times": "1/2", "rev-vdW-DF2": [-1.1, 0.7, 7.2, 8.3, 9.0], "r²SCAN+rVV10": [-1.26, 0.62, 8.1, 9.0, 9.6], "optB88-vdW": [-1.14, 0.74, 6.8, 7.9, 8.7], "RPBE": [-1.27, 0.84, 5.7, 7.0, 7.9], "bonds_at_the_saddle": "N–H 1.32 Å", "log10_prefactor": 14.4}, {"step": "N2* → N2(g)", "times": "1/2", "rev-vdW-DF2": [0.53, 0.53, 10.0, 10.9, 11.4], "r²SCAN+rVV10": [0.59, 0.59, 9.5, 10.4, 11.0], "optB88-vdW": [0.53, 0.53, 10.0, 10.9, 11.4], "RPBE": [0.09, 0.09, 13.0, 13.1, 13.1], "log10_prefactor": 15.6}, {"step": "Cl* + H* → HCl*", "times": "2", "note": "Its top isn't a converged saddle, but is held where a learned potential's was.", "rev-vdW-DF2": [1.69, 1.76, -0.1], "r²SCAN+rVV10": [1.96, 2.07, -6.8, -2.8, 0.0], "optB88-vdW": [1.63, 1.68, -2.6, 0.6, 2.9], "RPBE": [1.41, 1.41, 0.2, 3.0, 5.0], "log10_prefactor": 15.4}, {"step": "HCl* → HCl(g)", "times": "2", "rev-vdW-DF2": [0.23, 0.23, 11.3, 11.6, 11.8], "r²SCAN+rVV10": [0.32, 0.32, 10.4, 10.8, 11.1], "optB88-vdW": [0.26, 0.26, 11.0, 11.4, 11.6], "RPBE": [-0.19, 0.0, 13.0, 13.1, 13.1], "log10_prefactor": 13.7}]}]}, "competing_reactions": {"fastest_steps_of_each_reactant_and_ligand": {"NiCl2*": [{"step": "NiCl2* → NiCl* + Cl*", "values": "as above"}, {"step": "NiCl2* + H* → NiCl* + HCl*", "note": "Its top is the highest of several saddles.", "rev-vdW-DF2": [1.83, 1.87, -5.4, -1.8, 0.7], "r²SCAN+rVV10": [2.04, 2.1, -7.9, -3.9, -1.1], "optB88-vdW": [1.77, 1.78, -4.5, -1.0, 1.4], "RPBE": [1.53, 1.53, -1.3, 1.8, 3.9], "bonds_at_the_saddle": "Ni–Cl 3.53 Å, Cl–H 1.30 Å", "log10_prefactor": 14.6}, {"step": "NiCl2* → NiCl2(g)", "rev-vdW-DF2": [3.18, 3.18, -16.5, -10.7, -6.7], "r²SCAN+rVV10": [-17.1, -11.3, -7.2], "optB88-vdW": [3.14, 3.14, -16.1, -10.4, -6.4], "RPBE": [1.83, 1.83, -2.2, 1.1, 3.3], "log10_prefactor": 17.2}], "N2H4*": [{"step": "N2H4* → 2 NH2*", "rev-vdW-DF2": [-1.44, 0.54, 9.0, 9.8, 10.4], "r²SCAN+rVV10": [-1.59, 0.63, 8.0, 9.0, 9.7], "optB88-vdW": [-1.46, 0.48, 9.6, 10.3, 10.9], "RPBE": [-1.36, 0.51, 9.3, 10.1, 10.7], "bonds_at_the_saddle": "N–N 2.11 Å", "log10_prefactor": 14.5}, {"step": "N2H4* → NH2NH* + H*", "values": "as above"}, {"step": "N2H4* → N2H4(g)", "rev-vdW-DF2": [1.29, 1.29, 4.2, 6.4, 7.9], "r²SCAN+rVV10": [1.46, 1.46, 4.8, 6.6], "optB88-vdW": [1.28, 1.28, 4.3, 6.5, 8.0], "RPBE": [0.39, 0.39, 13.0, 13.1, 13.1], "log10_prefactor": 17.7}]}, "the_precursor_alone": {"about": "One dose and purge of the precursor on the clean face at 400 °C, in rev-vdW-DF2's simulation.", "gases_given_off_less_taken_up_per_nm2": {"NiCl2(g)": -6.2, "[NiCl2]2(g)": -0.019}, "left_on_each_nm2": {"Cl*": 7.7}, "doubt": "For its gases to leave at 400 °C, the model's crowding has to weaken their binding: Cl2's by at least 2.2 eV. On a real face they may stay, or react in another way.", "one_of_its_routes": "NiCl2(g) → Ni(s) + 2 Cl*", "steps": [{"step": "NiCl2(g) → NiCl2*", "values": "as above"}, {"step": "NiCl2* → NiCl* + Cl*", "values": "as above"}, {"step": "NiCl* → Ni* + Cl*", "values": "as above"}, {"step": "Ni* → Ni(s)", "values": "as above"}]}, "by_thermodynamics": {"about": "Each reactant's most favourable overall reaction by itself or with the film, whatever its rate, among the calculated solids and this network's gases, by rev-vdW-DF2's free energy at 300 °C.", "NiCl2": {"reaction": "NiCl2(g) → NiCl2(s)", "electronic energy, and free energy at 200, 300 and 400 °C with each gas at 1 bar, in eV": {"rev-vdW-DF2": [-2.03, -1.04, -0.84, -0.64], "r²SCAN+rVV10": [-2.61, -1.61, -1.41, -1.22], "optB88-vdW": [-2.18, -1.18, -0.99, -0.79], "RPBE": [-0.91, 0.09, 0.29, 0.48]}, "agreement": "The functionals disagree on the sign at 300 °C, where they differ by up to 1.70 eV, or 193% of its mean size."}, "N2H4": {"reaction": "N2H4(g) → 2 H2(g) + N2(g)", "electronic energy, and free energy at 200, 300 and 400 °C with each gas at 1 bar, in eV": {"rev-vdW-DF2": [-0.21, -1.88, -2.13, -2.38], "r²SCAN+rVV10": [-0.06, -1.73, -1.98, -2.23], "optB88-vdW": [-0.34, -2.0, -2.25, -2.51], "RPBE": [-0.4, -2.07, -2.32, -2.57]}, "agreement": "The functionals agree on the sign at 300 °C, where they differ by up to 0.34 eV, or 16% of its mean size."}}, "decomposition_in_the_gas": {"method": "Single points in Gaussian bases in our DFT code, on PBE0-D3(BJ) structures, for the single steps that a search with the learned potential OrbMol-v2 found likeliest. Saddles have transition-state theory's rates, and bonds that break without one a ceiling, from rejoining at every collision. The rates are for 10 Pa of the vapour in 100 Pa of N2, and are forward ones alone, so less is lost where the products rejoin. Surfaces, chains and routes of several steps aren't counted, and can be far faster. Against 5 measured rates of silanes' and aluminium alkyls' eliminations at high pressure, the rates were off by a mean factor of 18.1 in ωB97M-V, 19.8 in PBE0-D3(BJ) and 86.0 in r²SCAN-D4. As free-energy barriers, in ωB97M-V, 8 differences between them of over 0.2 eV (0.68 on average) were 29% off, and 100% had the right sign. So ωB97M-V missed our pass mark (tenfold, with differences under 50% off and 85% right in sign). No transition metal's rate was checked, nor the slowing at low pressure. These rates aren't in the simulation.", "NiCl2": {"fastest_at_400_°C": "NiCl2 → NiCl + Cl", "doubts": ["These are the rates of the route through single NiCl2 alone, and neither the vapour's rate nor a ceiling on it: at 300 °C it's mostly oligomers, which may decompose far faster by themselves."], "log10 of the calculated channels' forward rate per second at 200, 300 and 400 °C": {"ωB97M-V": [-29.8, -21.9, -16.8], "PBE0-D3(BJ)": [-31.4, -23.2, -17.9], "r²SCAN-D4": [-35.1, -26.2, -20.6], "ωB97M(2)": [-28.6, -20.9, -16.0], "CCSD(T)": [-32.5, -24.1, -18.7]}, "notes_on_the_results": {"doubts": ["The splitting of Ni2Cl4 isn't counted as decomposition. In ωB97M-V, under 0.1% of the formula units in 10 Pa are single NiCl2 at 100 °C, and 96.7% at 400 °C. The total lacks their reactions with each other, and the oligomers' own channels."]}}, "N2H4": {"fastest_at_400_°C": "N2H4 → 2 NH2", "doubts": ["The total lacks N2H4 → NHNH + H2, which has no rate but may be faster."], "log10 of a ceiling on the calculated channels' forward rate per second at 200, 300 and 400 °C": {"ωB97M-V": [-16.7, -11.6, -8.0], "PBE0-D3(BJ)": [-16.1, -11.1, -7.6], "r²SCAN-D4": [-13.5, -9.0, -5.9], "ωB97M(2)": [-16.8, -11.7, -8.1], "CCSD(T)": [-15.6, -10.7, -7.3]}}}}, "simulated_growth": {"about": "Simulated every 25 °C. Growth is the metal's atoms a nm² in the last cycle, and counts from 0.15. It's unlimited, as in chemical vapour deposition, if it's over 30 or if a dose of the precursor by itself still deposits over a quarter as much after 200 to 1,900 s of it, on the shared steps, which lack any traps or routes that this cycle's add. That deposit may then still be changing, by tenfold or more. What one reactant deposits otherwise is named at about that share, and etching is a net loss of the metal. Such rates assume an endless supply of gas. Self-limited growth needn't be saturated, since the cycle may clear the residues that stop a reactant by itself. A window is where growth is self-limited, the metal's share of the deposit is within 9 at.% of the film's, the precursor doesn't go on depositing with its residues, and no foreign solid is named. One is named only if it's favoured at the end of every dose (in unlimited growth, of the precursor's), among the elements and the incomplete set of compounds, nearly all binary, that were calculated. The face also has to hold over one atom a nm² of each of its foreign elements, even if only in whole ligands, so a solid may be favoured within a window too. Of several, the one that gains most for each of its atoms is named, though another may be more stable. All four functionals put every checked deposition from a halide, a carbonyl or RuO4 too far uphill, by about half of its enthalpy's mean size, so a lack of growth, or etching, may be false even where they agree.", "doubt": "For this halide the functionals may err downhill. rev-vdW-DF2's enthalpy of NiCl2(g) → Ni(s) + Cl2(g) at 25 °C is 0.29 eV, 63% under CCSD(T)'s 0.78 (which uses the metal's measured sublimation), and optB88-vdW's is near it. So their growth, above all by the precursor alone, may be false or begin too cold. In rev-vdW-DF2 NiCl2's dose is over 10,000 times its vapour pressure at 50 to 275 °C, so it would probably just condense there. The model doesn't let it, so any growth there may be false. Near or below the simulated amounts of N*, DFT's layers rebuild the face or react, so their saturation is unsure, and a real face may go on reacting.", "rev-vdW-DF2": {"°C": [100, 150, 200, 250, 300, 350, 400], "Ni in a cycle": [0, 0.012, 0.089, 0.66, 1.6, 2.4, 5.5], "Ni from the precursor alone": [0.02, 0, 0, 0, 0.053, 0.41], "at_200_°C_where_the_cycles_give_no_growth": {"left_on_each_nm2": {"N*": 9.4, "Cl*": 8.1}, "most_limiting_step": "Cl* + H* → HCl*, in the dose and purge of N2H4. Its barrier on the bare face is 1.76 eV. Made ten times faster both ways, it raises the growth a few cycles later from 0.089 to 0.32, the most of 20 tried that pile up no residue. Over the last 20 of 200 more cycles the mean growth is 0.32 with that haste, and 0.089 without."}}, "r²SCAN+rVV10": {"outcomes": {"50 to 100 °C": "no growth of Ni, with solid Ni3N (which is unstable to its elements at 300 °C, and so stands for an impure film) favoured", "125 to 200 °C": "no growth of Ni, with solid NiCl2 favoured", "225 °C": "self-limited growth, with solid Ni3N (which is unstable to its elements at 300 °C, and so stands for an impure film) favoured", "250 to 650 °C": "self-limited growth"}, "°C": [100, 150, 200, 250, 300, 350, 400], "Ni in a cycle": [0, 0.0086, 0.13, 0.31, 0.6, 1.6, 1.8], "Ni from the precursor alone": [0.013, 0, 0, 0, 0, 0, 0], "at_200_°C_where_the_cycles_give_no_growth": {"left_on_each_nm2": {"N*": 8.7, "Cl*": 8.5, "NH*": 0.74}, "most_limiting_step": "N2H4* + Cl* → NH2NH* + HCl*, in the dose and purge of N2H4. Its barrier on the bare face is 1.44 eV. Made ten times faster both ways, it raises the growth a few cycles later from 0.13 to 0.27, the most of 15 tried that pile up no residue. Over the last 20 of 200 more cycles the mean growth is 0.27 with that haste, and 0.13 without."}}, "optB88-vdW": {"outcomes": {"50 to 200 °C": "no growth of Ni, with solid Ni3N (which is unstable to its elements at 300 °C, and so stands for an impure film) favoured", "225 to 300 °C": "self-limited growth, with solid Ni3N (which is unstable to its elements at 300 °C, and so stands for an impure film) favoured", "325 to 375 °C": "self-limited growth", "400 to 650 °C": "unlimited growth"}, "°C": [100, 150, 200, 250, 300, 350, 400], "Ni in a cycle": [0, 0.0057, 0.031, 0.47, 1.5, 2.1, 3.9], "Ni from the precursor alone": [0.017, 0, 0, 0, 0.028, 0.22, 1.1], "at_200_°C_where_the_cycles_give_no_growth": {"left_on_each_nm2": {"N*": 9.4, "Cl*": 8.2}, "most_limiting_step": "Cl* + H* → HCl*, in the dose and purge of N2H4. Its barrier on the bare face is 1.68 eV. Made ten times faster both ways, it raises the growth a few cycles later from 0.031 to 0.18, the most of 21 tried that pile up no residue. Over the last 20 of 200 more cycles the mean growth is 0.18 with that haste, and 0.031 without."}}, "RPBE": {"outcomes": {"50 to 275 °C": "no growth of Ni", "300 to 475 °C": "self-limited growth", "500 to 625 °C": "no growth of Ni", "650 °C": "unlimited growth"}, "°C": [100, 150, 200, 250, 300, 350, 400], "Ni in a cycle": [0, 0, 0.014, 0.025, 0.25, 1.8, 1.8], "Ni from the precursor alone": [0, 0, 0, 0, 0, 0, 0], "still_changing_in_the_last_cycle": "100 °C", "at_275_°C_where_the_cycles_give_no_growth": {"left_on_each_nm2": {"N*": 4.7, "Cl*": 4.6}, "most_limiting_step": "2 N* → N2*, in the dose and purge of N2H4. Its barrier on the bare face is 1.91 eV. Made ten times faster both ways, it raises the growth a few cycles later from 0.067 to 0.12, the most of 10 tried that pile up no residue. Over the last 20 of 200 more cycles the mean growth is 0.12 with that haste, and 0.067 without."}}, "rev-vdW-DF2, if every adsorbate crowds every other": {"50 to 250 °C": "no growth of Ni", "275 to 375 °C": "self-limited growth", "400 to 650 °C": "unlimited growth"}, "rev-vdW-DF2, if a metal atom can join or leave the film with one halogen, as at a kink": {"50 to 200 °C": "no growth of Ni, with solid Ni3N (which is unstable to its elements at 300 °C, and so stands for an impure film) favoured", "225 to 275 °C": "self-limited growth, with solid Ni3N (which is unstable to its elements at 300 °C, and so stands for an impure film) favoured", "300 °C": "self-limited growth", "325 to 650 °C": "unlimited growth"}}, "one_simulated_cycle": {"about": "Cycle 3 of rev-vdW-DF2's simulation at 325 °C, on each nm². Only the largest amounts are given.", "doses": [{"dose": "NiCl2", "gases_given_off_less_taken_up": {"NiCl2(g)": -1.9, "Cl2(g)": 0.15, "N2(g)": 0.044, "[NiCl2]2(g)": -0.042}, "left_after_its_purge": {"Cl*": 8.2, "N*": 4.6}}, {"dose": "N2H4", "gases_given_off_less_taken_up": {"H2(g)": 2300, "N2H4(g)": -1200, "N2(g)": 1200, "HCl(g)": 3.6, "NHNH(g)": 1.3, "NH3(g)": 0.022}, "left_after_its_purge": {"N*": 4.7, "Cl*": 4.7}}]}, "simulated_window_up_to_400_°C": {"rev-vdW-DF2": "300 to 350 °C", "r²SCAN+rVV10": "250 to 400 °C", "optB88-vdW": "325 to 375 °C", "RPBE": "300 to 400 °C", "agreement": "All have one, and share 325 to 350 °C.", "rev-vdW-DF2, if every adsorbate crowds every other": "275 to 375 °C", "rev-vdW-DF2, if the steps whose tops weren't found have no barrier": "300 to 350 °C", "rev-vdW-DF2, if a metal atom can join or leave the film with one halogen, as at a kink": "300 °C", "caveat": "Within rev-vdW-DF2's window, a long dose of the precursor by itself favours solid NiCl2. So it would condense at this pressure.", "solids_within_a_cycle": "At 325 °C rev-vdW-DF2 favours solid Ni3N (which is unstable to its elements at 300 °C, and so stands for an impure film) after N2H4, by 0.11 eV an atom. The model keeps such atoms on top, for another dose to remove, so a real film may be less pure, or that solid.", "self-limited growth, without the window's other conditions": {"rev-vdW-DF2": "225 to 350 °C", "r²SCAN+rVV10": "225 to 400 °C", "optB88-vdW": "225 to 375 °C", "RPBE": "300 to 400 °C"}}}